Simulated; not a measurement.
{"formula": "AsSe2", "space_group": "C2/m", "property": "Seebeck coefficient against doping and temperature", "of": {"carriers": "holes"}, "method": {"name": "Boltzmann equation at a constant relaxation time, on HSE06's bands with spin–orbit coupling, as our own script fitted them to its levels and r²SCAN's", "program": "The DFT code and BoltzTraP2 26.3.1", "known_error": "In our tests on 16 doped crystals with gaps under 1 eV in r²SCAN, it missed 66 measured coefficients by 20 μV/K in the median, and nine in ten by under 70. Our checks add no k-points between the lines that a note describes, so a value can occasionally be off by several times what they show, above all where many bands cross near an edge, as in a supercell."}, "notes": ["Each mass is that of one parabolic band with as many holes and the same conductivity or Seebeck coefficient. Those are of the holes alone, and count the undoped crystal's own among them.", "While one sign of carrier conducts, the coefficient depends on how the relaxation time changes with energy, and not on its length. The second set of values has scattering in proportion to the density of states, which in doped crystals missed measurements by more, nearly always falling short, and sometimes had the wrong sign.", "Doping only moves the Fermi level in the static crystal's bands, which is crude at 10²¹ per cm³. Phonon drag and polarons are left out, and whether the crystal can be so doped or so heated isn't calculated."], "caution": "Some of these results are doubtful; see the notes after them.", "structure": {"cell": {"a": 15.691, "b": 3.849, "c": 12.05, "beta": 124.97}, "sites": [["As", "4i", 0.1293, 0, 0.4377], ["As", "4i", 0.1836, 0, 0.0597], ["Se", "4i", 0.1675, 0, 0.8498], ["Se", "4i", 0.2973, 0, 0.6496], ["Se", "4i", 0.4084, 0, 0.4375], ["Se", "4i", 0.467, 0, 0.0671]], "relaxed_in": "r²SCAN+rVV10", "starting_structure": "a guess, made by putting other elements into another crystal's structure, and relaxing or resizing it with learned potentials"}, "values": {"net_doping_per_cm3": [1e+18, 1e+19, 1e+20, 1e+21], "seebeck_coefficient_microvolt_per_K": {"300 K": [486, 288, 104, 38], "600 K": [560, 362, 173, 71], "900 K": [578, 419, 229, 99]}, "seebeck_coefficient_with_scattering_by_density_of_states_microvolt_per_K": {"300 K": [474, 276, 90, -1], "600 K": [530, 332, 134, -1], "900 K": [542, 366, 169, 13]}, "seebeck_coefficient_by_axis_microvolt_per_K": {"best conducting": {"300 K": [485, 287, 102, 36], "600 K": [557, 359, 169, 68], "900 K": [575, 415, 225, 97]}, "second": {"300 K": [488, 291, 106, 39], "600 K": [564, 366, 176, 71], "900 K": [588, 423, 232, 98]}, "third": {"300 K": [null, null, null, 58], "600 K": [null, null, null, 110], "900 K": [354, null, 361, 146]}}, "conductivity_over_relaxation_time_1e18_per_ohm_m_s": {"300 K": [0.1, 1.0, 9.5, 63], "600 K": [0.093, 0.93, 8.8, 61], "900 K": [0.087, 0.83, 7.9, 58]}, "conductivity_over_relaxation_time_by_axis_1e18_per_ohm_m_s": {"best conducting": {"300 K": [0.19, 1.9, 17, 110], "600 K": [0.17, 1.7, 16, 100], "900 K": [0.16, 1.5, 14, 97]}, "second": {"300 K": [0.12, 1.2, 11, 77], "600 K": [0.11, 1.1, 10, 75], "900 K": [0.1, 0.98, 9.5, 71]}, "third": {"300 K": [null, null, null, 5.8], "600 K": [null, null, null, 5.4], "900 K": [0.0033, null, 0.29, 5.1]}}, "undoped_seebeck_coefficient_microvolt_per_K": {"600 K": 47, "900 K": 39}, "undoped_seebeck_coefficient_with_scattering_by_density_of_states_microvolt_per_K": {"600 K": 269, "900 K": 232}, "undoped_seebeck_coefficient_by_axis_microvolt_per_K": {"best conducting": {"600 K": 87, "900 K": 58}, "second": {"600 K": 149, "900 K": 127}, "third": {"600 K": -973, "900 K": -656}}, "undoped_conductivity_over_relaxation_time_1e18_per_ohm_m_s": {"600 K": 0.0005, "900 K": 0.027}, "undoped_conductivity_over_relaxation_time_by_axis_1e18_per_ohm_m_s": {"best conducting": {"600 K": 0.00087, "900 K": 0.046}, "second": {"600 K": 0.00054, "900 K": 0.029}, "third": {"600 K": 8.8e-05, "900 K": 0.0049}}, "undoped_carriers_of_each_sign_per_cm3": {"600 K": 2900000000000000.0, "900 K": 1.7e+17}, "fermi_level_below_the_valence_band_top_eV": {"300 K": [-0.09, -0.03, 0.06, 0.33], "600 K": [-0.23, -0.11, 0.04, 0.31], "900 K": [-0.38, -0.21, -0.01, 0.29]}, "conductivity_mass_in_electron_masses": {"300 K": [0.27, 0.28, 0.3, 0.45], "600 K": [0.3, 0.3, 0.32, 0.46], "900 K": [0.34, 0.34, 0.36, 0.49]}, "seebeck_mass_in_electron_masses": {"300 K": [0.95, 0.93, 0.81, 1.3], "600 K": [0.84, 0.84, 0.81, 1.2], "900 K": [0.87, 0.87, 0.88, 1.2]}, "highest_power_factor_over_relaxation_time_1e10_W_per_m_K2_s": {"300 K": 12, "600 K": 30, "900 K": 56}, "doping_at_that_power_factor_per_cm3": {"300 K": 4e+19, "600 K": 1e+21, "900 K": 1e+21}, "seebeck_coefficient_at_that_power_factor_microvolt_per_K": {"300 K": 164, "600 K": 71, "900 K": 100}, "with_a_coefficient_of_at_least_100_microvolt_per_K": {"highest_power_factor_over_relaxation_time_1e10_W_per_m_K2_s": {"600 K": 27}, "doping_at_that_power_factor_per_cm3": {"600 K": 1e+20}, "seebeck_coefficient_at_that_power_factor_microvolt_per_K": {"600 K": 150}}, "gap_of_these_bands_eV": 1.06}, "ground_state": {"method": "r²SCAN+rVV10", "program": "dft", "energy_above_hull_meV_per_atom": 37, "magnetic_order": "none"}, "notes_on_the_results": {"notes": ["The bands are r²SCAN's, corrected by a fit to HSE06's own levels at 41 k-points. Near the edges the fit misses a point that is left out of it by about 5 meV, on average.", "The bands have a gap of 1.06 eV, against a gap of 0.74 eV in r²SCAN with spin–orbit coupling.", "Within 0.3 eV of their top, the valence bands have maxima at a point near k = (0.99, 0.24, −0.5) (2 valleys) and at a point near k = (0.99, 0.22, −0.49) (2 valleys, 0.18 eV lower). Here k is in the reciprocal axes of the conventional cell. Valleys with a barrier of under 15 meV between them count as one. Where two bands cross, the interpolation can make the crossing look like a valley.", "The sums count the calculated bands' states within 1.2 eV of the band edges, with BoltzTraP2's limit on the Fermi function's argument (fd._FD_XMAX) set to 60. For the second set, our script finds the mean squared velocity at each energy in bins of 0.005 meV, on up to eight randomly shifted k-meshes.", "BoltzTraP2 interpolated the bands from 1,308 k-points that symmetry leaves distinct, and misses further points near the edges by about 1 meV. The crystal's lattice planes lie up to 9.9 Å apart, so each k-point near a band edge was put on a line of 12 across the zone, at right angles to those planes. As a check, the sums were repeated with lines of half as many, and with a Fourier series that is smoother from one line to the next, each time with other random shifts. That changes the given tables of Seebeck coefficients and conductivities by 2% or less, with a coefficient's size taken as at least 86 μV/K and at most 500. The values along an axis are null wherever it conducts under 2% as well as the best, since the fit's errors of a few meV can exceed the bands' own dispersion along it.", "The undoped crystal's own electrons and holes change the coefficient by 10 μV/K or more up to 10¹⁸ per cm³ at 900 K, and the second set's often at heavier doping and lower temperature too. Those values hang on the gap, and on giving electrons and holes the same relaxation time.", "The undoped values hang on the gap, and the coefficient above all on the assumption that electrons and holes have the same relaxation time. At 600 K they hold only for a perfect crystal, since a real one's defects can outnumber so few carriers. At 300 K so few carriers cross the gap that they aren't given.", "The values without an axis are for grains of all orientations side by side. In so low a symmetry the axes are the conductivity's principal ones, which are found anew at each doping and temperature. It can conduct under 5% as well along the third as it does at best, so the coefficient there is of little use, and a few carriers of the other sign can set it.", "The highest power factor is sought among the dopings of 10¹⁷ to 10²¹ per cm³ that give the coefficient the carriers' own sign, and leave the Fermi level within 0.5 eV of the gap. At 600 K it is still rising at one of those limits. At 600 K its coefficient is under 100 μV/K in size, so the carriers' own conduction of heat would leave a poor thermoelectric.", "The remaining notes are on the crystal's structure and ground state.", "Another structure of this formula, one from Alexandria in space group C2, lies 22 meV per atom below the crystal.", "At its size, the gap in r²SCAN+rVV10 is typically 20 to 40% too narrow, by our tests, and can be under half the real one."]}, "run_times": {"this_property": ["r²SCAN single point, 2 runs (12 atoms): 8 s (36 k-points) and 14 s (120 k-points) on 4 vCPUs (AMD EPYC).", "r²SCAN single point with band energies, 2 runs (12 atoms, 80 k-points): 11 s (bands at 61 k-points) and 14 s (bands at 149 k-points) on 16 vCPUs (AMD EPYC).", "r²SCAN single point with band energies, 2 runs (12 atoms, 80 k-points): 11 s (bands at 15 k-points) and 13 s (bands at 30 k-points) on 4 vCPUs (AMD EPYC).", "r²SCAN+SOC single point with band energies, 15 runs (12 atoms, 81 k-points): from 19 s (bands at 11 k-points) to 49 s (bands at 67 k-points) on 16 vCPUs (AMD EPYC), summing to 9.4 min.", "Gaussian-process model of a hybrid's correction to the bands, 3 runs: 3 to 4 s each on 4 vCPUs (Intel Xeon), summing to 10 s.", "HSE06+SOC single point with band energies, 5 runs (12 atoms, 24 k-points, bands at 6 k-points, light settings): 74 to 97 s each on 32 vCPUs (AMD EPYC), summing to 6.8 min.", "r²SCAN+SOC single point with band energies, 8 runs (12 atoms, 81 k-points): from 34 s to 79 s (both of those: bands at 75 k-points) on 16 vCPUs (Intel Xeon), summing to 6.7 min.", "BoltzTraP2, band interpolation and Boltzmann transport, 3 runs (12 atoms, 9 bands): from 24 s to 61 s (both of those: 1,308 irreducible k-points) on 4 vCPUs (AMD EPYC), summing to 2.2 min.", "BoltzTraP2, band interpolation and search for valleys (12 atoms, 9 bands, 711 irreducible k-points): 21 s on 4 vCPUs (AMD EPYC).", "Together these used 8.2 vCPU-hours."]}}